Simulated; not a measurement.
{"step": "Ir(CH2CHCH2)3* → Ir(CH2CHCH2)2* + CH2CHCH2*", "covered_by": "CO*, 9 in the cell, or 5.6 a nm²", "face": "Ir(111)", "about": "Part of a network of reactions for the thermal atomic layer deposition of Ir on itself. The slab was cut from the crystal at rev-vdW-DF2's lattice (a = 3.859 Å), and is 11.1 Å thick, with its lowest 67% of atoms held. In rev-vdW-DF2's tests of this slab with Cl, CO and an adatom, a finer k-mesh than the energies' moved an energy of adsorption by up to 0.02 eV (1.0%), a wider cell (where the site was the same) by 0.05 eV (2.3%), and more held layers by 0.06 eV (2.9%), where the percentages are of those energies' mean size.", "method": "Plane-wave PAW DFT in our DFT code. rev-vdW-DF2 made the structures and vibrations, from starts that learned potentials proposed, and r²SCAN+rVV10, optB88-vdW and RPBE are single points on those structures. optB88-vdW is close kin to rev-vdW-DF2, so their agreement shows little. RPBE has no dispersion, so it binds large fragments too weakly, to the slab and to each other. A star marks what is adsorbed. Energies are electronic, with no zero-point energy unless they say so. PET-MAD ran with D3 dispersion. The slab is Ir150, with its lowest 100 atoms held, in a cell of 1.61 nm² by 30 Å, with a dipole correction. Its k-mesh is 2×2 shifted for structures and 3×3 shifted for energies, which are extrapolated from a Gaussian smearing of 0.2 eV. Each energy had a search for lower electronic states. rev-vdW-DF2's also tested for a magnet, and the other methods have spin only where it found one. In a bond or a structure the slab's atoms are marked (s) and the layer's (l), and z is from the slab's highest atom under the layer alone. Atoms count as bonded within 1.22 times the sum of their covalent radii plus 0.1 Å, and hollows of different stacking aren't told apart. Wavenumbers are with the slab held still, so by the reduced mass the stretch of a bond to one of its atoms is too low, by up to about half where that atom is much the lighter. The layer is held still too, so the stretch of a heavy atom's bond to one of its light atoms can be several times too low. The layer's copies are spectators, and whatever the equation names is added to them. Every structure has that same count, which stay whole on the slab but are arranged anew, and its energy is taken against the layer alone, as its own search arranged it, which needn't be the lowest way. What is added can squeeze the spectators into the rest of a small cell, which can cost more than on a wide face at this coverage. Only a metal atom that is added, bare or in a complex, may bond to spectators, and not if one of its ligands is their like. Any other bond to one counts as another species, and so as another step. Whether such a layer would form, or last at a process's temperature, isn't tested here. Each reactant and product is at its lowest found, in a cell of its own with the whole layer. But Ir(CH2CHCH2)3* was sought by landing the free molecule, so a lower form may lie behind a barrier. A path may pass through such a form, and the values still count from the given one.", "the_layer_alone_in_rev-vdW-DF2": {"copies_by_their_bonds": {"C to 1 Ir": 9}}, "search": "The learned potential PET-MAD began 32 scans, tried tops in 112 further arrangements of the spectators, and refined the lowest. DFT tried 4 of its lowest paths, and a lower one may exist. Moves between sites, of the spectators too, are taken to be faster than the step.", "known_errors": ["Against 15 barriers of small molecules on Ru, Rh, Ir and NiAl, derived from measurements (three are those of functionals that match molecular beams, one of them RPBE), the mean absolute error was 0.41 eV (46% of the mean size) in rev-vdW-DF2, 0.50 (55%) in r²SCAN+rVV10, 0.35 (39%) in optB88-vdW and 0.16 (18%) in RPBE. On average rev-vdW-DF2 put the 7 from the gas 0.56 eV (77%) too low, the 5 splittings on the surface 0.29 eV (31%) too low and the 3 recombinations 0.28 eV (22%) too high. In rev-vdW-DF2, 29 differences between them of over 0.2 eV (0.87 on average) were 58% off, and 86% had the right sign. So rev-vdW-DF2 missed our pass mark (0.2 eV and 25%, with differences under 50% off and 85% right in sign). RPBE met it. Trends between faces are barely tested. No measured case had a halogen, a precursor or a large ligand, or was on Mo or a silicide.", "In all 26 whole reactions that were checked against tabulated enthalpies (of metal halides, carbonyls and RuO₄), all four methods put the way from the gaseous precursor to the film too far uphill, by a mean 1.6 to 1.9 eV a molecule (47% to 57% of the mean size). Their spread doesn't show this error, and how it's shared among the steps is unknown.", "That check is of clean faces. Among spectators only two values were checked, water's binding among O on Ru and CO's barrier to burning among O on Rh (with 0.44 of a layer, against the measured 0.5), and the mean absolute error was 0.18 eV (20% of the mean size) in rev-vdW-DF2, 0.33 (37%) in r²SCAN+rVV10, 0.18 (21%) in optB88-vdW and 0.27 (30%) in RPBE. These are too few for a pass.", "A lower arrangement may exist. A fragment that is no step's reactant has seldom had such a start.", "Of 161 random states and tops on covered faces, a search twice as long from another seed found one lower by over 0.1 eV for 29 (18%), by 1.12 eV at most, and only a higher one for 25. It found one for 1 of the 2 that had none.", "In 14 random cases with no spin in the narrower cells, VASP's r²SCAN+rVV10 gave the saddles' heights over their two ends within 0.008 eV of this program's on average (1.0% of their mean size), and 0.04 eV at worst."], "outcome": "In DFT a rough band between a minimum of the reactants and one of the products showed no saddle above both, so the top is the highest minimum on it.", "top_above_the_reactants_eV": {"covered": {"rev-vdW-DF2": 0.62, "r²SCAN+rVV10": 0.52, "optB88-vdW": 0.65, "RPBE": 0.97, "range": "0.45 eV, 65% of their mean size (0.13 eV without RPBE)"}}, "top_above_the_free_molecule_eV": {"covered": {"rev-vdW-DF2": -0.62, "r²SCAN+rVV10": -1.06, "optB88-vdW": -0.78, "RPBE": 1.53, "range": "2.59 eV, 260% of their mean size (0.44 eV without RPBE)", "signs": "differ, but only by RPBE's"}}, "rates": {"about": "By transition-state theory, at kT/h over the highest in free energy of the top and the two sides, with no tunnelling, diffusion or count of equivalent paths. Where two fragments meet, a constant is per site, and is to be multiplied by both coverages. The adsorbate's atoms vibrate harmonically on a rigid slab, with imaginary modes and those under 50 cm⁻¹ raised to that, which understates the entropy of what is loosely bound. They leave out the layer's own vibrations and the entropy of its arrangements. The products apart have no energy here, so no rise to them is counted.", "°C": [200, 300, 400], "forward": {"rev-vdW-DF2_zero_point_change_to_the_top_eV": -0.04, "rev-vdW-DF2_prefactor_over_the_top_at_300_°C_per_s": "2.9e+13", "log10_rate_constant_per_s": {"rev-vdW-DF2": [7.2, 8.4, 9.2], "r²SCAN+rVV10": [8.2, 9.2, 10.0], "optB88-vdW": [6.9, 8.1, 9.0], "RPBE": [3.5, 5.3, 6.6], "range": [4.7, 3.9, 3.4], "range_without_RPBE": [1.3, 1.1, 1.0]}}, "from_the_gas": {"about": "Of an ideal gas that is trapped at every collision, and then either leaves or takes this step, on 15 sites a nm². It assumes a free way to where the path begins, which may be a ready hole in the layer, so the real chance may be orders of magnitude lower.", "collisions_per_site_and_s_at_10_Pa": [4500.0, 4100.0, 3800.0], "log10_chance_per_collision_if_the_way_in_is_free": {"rev-vdW-DF2": [0.0, -0.1, -0.2], "r²SCAN+rVV10": [0.0, 0.0, 0.0], "optB88-vdW": [0.0, 0.0, 0.0], "RPBE": [-21.2, -18.1, -15.9], "range": [21.2, 18.1, 15.9], "range_without_RPBE": [0.0, 0.1, 0.2]}}}, "in_rev-vdW-DF2": {"apart": {"Ir(CH2CHCH2)3*": "C to 1 Ir"}, "along_the_path": {"before": {"eV_against_the_top_on_the_structures_mesh": -0.29, "parting_Ir1–C21_Å": 2.23, "bonded": "C to 1 Ir (×2)"}, "top": {"eV_against_the_top_on_the_structures_mesh": 0.0, "parting_Ir1–C21_Å": 2.9, "bonded": "C to 1 Ir (×2)"}, "after": {"eV_against_the_top_on_the_structures_mesh": 0.0, "parting_Ir1–C21_Å": 2.9, "bonded": "C to 1 Ir (×2)"}}, "at_the_top": {"bonds_to_the_slab_Å": {"C18–Ir(s)": [2.15], "C23–Ir(s)": [2.15]}, "own_bonds_Å": {"Ir1–C2": 2.1, "Ir1–C5": 2.12, "C2–C5": 1.45, "Ir1–C7": 2.2, "C5–C7": 1.41, "Ir1–C10": 2.08, "Ir1–C13": 2.12, "C10–C13": 1.45, "Ir1–C15": 2.21, "C13–C15": 1.41, "C18–C21": 1.44, "C21–C23": 1.46}, "bader_charge_e": 0.61, "bader_charges_e": {"Ir1": 0.64, "C2": -0.07, "C5": -0.04, "C7": -0.13, "C10": -0.08, "C13": -0.08, "C15": -0.08, "C18": -0.1, "C21": -0.11, "C23": -0.09}, "work_function_eV": {"the_layer_alone": 6.1, "with_it": 4.37}, "wavenumbers_cm-1": "5i 37 39 55 66 98 101 121 143 157 181 192 295 333 352 387 394 402 446 455 473 520 572 583 692 739 776 786 806 813 831 890 906 916 927 940 945 954 960 965 988 992 995 1009 1028 1110 1155 1160 1164 1211 1214 1314 1358 1380 1417 1423 1440 1447 1456 1479 2658 2977 2986 2997 3006 3018 3035 3055 3065 3076 3076 3093 3095 3105 3122", "to_the_nearest_spectators_Å": ["Ir1–O(l) 2.36", "H8–O(l) 2.50", "H9–O(l) 2.78"]}}, "notes": ["Ir(CH2CHCH2)3* is bound differently on the clean face (C to 1 Ir (×2)), so the two faces' values are of unlike states.", "The clean face's top is no saddle.", "The two faces' tops are bound in unlike ways, so their difference includes a change of path.", "In RPBE the reactant lies above the free molecule at this structure, so barriers and rates from that state mean little there."], "doubts": ["The barrier to getting through the layer from the gas has no estimate here, and may be what limits this step."], "run_times": ["a search for a fragment's layers with the learned potential PET-MAD (212 atoms): 5,103 s on 16 vCPUs (AMD EPYC).", "anneals by molecular dynamics, and relaxations with a learned potential, and not DFT (168 atoms): 141 s on one shared H100.", "relaxations with a learned potential, and not DFT (168 atoms): 1 s on one shared H100.", "rev-vdW-DF2 relaxation of a slab in our DFT code, 4 runs (168 atoms): 200 to 463 s each on 16 vCPUs (AMD EPYC, Intel Xeon).", "a run of our DFT code that needed more memory, 3 runs (168 to 193 atoms): 363 to 694 s each on 16 vCPUs (AMD EPYC, Intel Xeon).", "rev-vdW-DF2 single point on a slab in our DFT code, with a search for lower electronic states, 3 runs (168 to 193 atoms): 722 to 1,028 s each on 32 vCPUs (AMD EPYC, Intel Xeon).", "a search for a fragment's poses with the learned potential PET-MAD (175 atoms): 2,022 s on 16 vCPUs (AMD EPYC).", "a search for a step's saddles with the learned potential PET-MAD, 2 runs (175 to 193 atoms): 6,737 to 10,496 s each on 16 vCPUs (AMD EPYC, Intel Xeon).", "a search for a fragment's poses among spectators with the learned potential PET-MAD (193 atoms): 969 s on 16 vCPUs (Intel Xeon).", "rev-vdW-DF2 search for a saddle and its ends in our DFT code, with the learned potential PET-MAD choosing the steps (193 atoms): 9,996 s on 16 vCPUs (Intel Xeon).", "r²SCAN+rVV10 single point on a slab in our DFT code, with a search for lower electronic states, 2 runs (168 to 193 atoms): 725 to 980 s each on 16 vCPUs (AMD EPYC, Intel Xeon).", "optB88-vdW single point on a slab in our DFT code, with a search for lower electronic states, 2 runs (168 to 193 atoms): 270 to 600 s each on 16 vCPUs (AMD EPYC, Intel Xeon).", "RPBE single point on a slab in our DFT code, with a search for lower electronic states, 2 runs (168 to 193 atoms): 208 to 236 s each on 16 vCPUs (AMD EPYC).", "rev-vdW-DF2 single point on a slab in our DFT code, with a search for lower electronic states (168 atoms): 275 s on 16 vCPUs (Intel Xeon).", "rev-vdW-DF2 force constants of an adsorbate by finite differences in our DFT code, 5 runs (193 atoms): 1,576 to 5,922 s each on 16 vCPUs (AMD EPYC, Intel Xeon)."]}